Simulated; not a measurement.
{"formula": "Cu2TiTe3", "space_group": "C2/m", "property": "point defect", "of": {"defect": "interstitial H"}, "method": {"name": "r²SCAN supercell at one k-point, searched from several starting structures in PBEsol, corrected for its size, and set against HSE06's band edges", "program": "VASP 6.6.1, with our DFT code for the band edges and the permittivity, and pydefect 0.10.1 for the correction", "known_error": "Hydrogen's levels were 0.07 eV from measured ones on average in eight semiconductors; formation energies were 0.5 eV off for Schottky and Frenkel pairs, nearly all in halides, and a like calculation of neutral oxygen vacancies was 0.8 eV off; those tests had no host whose gap r²SCAN closes."}, "notes": ["Charges from +1 to −1 were calculated, in a supercell of 48 atoms whose images lie 10.8 Å apart. There, at one mean-value k-point, away from Γ, VASP relaxed 13 defect structures with PBEsol, and then, with r²SCAN, the best at each charge that the defect held. A relaxation stops, often at its first step in the second functional, once it is predicted to gain under 4 meV more in the first or 8 meV in the second, and that gain is counted. One that runs out of steps may have up to 50 meV left. The size correction (after Kumagai and Oba) uses a static permittivity of 14 to 35 by axis, from our DFT code's perturbation theory with r²SCAN. That functional gives this crystal next to no gap, so the permittivity is a rough one, from a coarse k-mesh that avoids the points of high symmetry.", "H₂ is taken as no richer than at 1000 K and 1 bar, and all else is at 0 K.", "Only its likeliest places were calculated, so a lower one may have been missed. Only the nearest neighbours are listed, so longer bonds may be left out.", "The remaining notes are on the crystal's structure and ground state.", "r²SCAN puts Cu's and Ag's filled d levels too high, so such a compound's gap is typically 0.6 to 1.1 eV too narrow, and can close."], "caution": "Some of these results are doubtful; see the notes after them.", "structure": {"cell": {"a": 19.987, "b": 4.003, "c": 7.179, "beta": 97.69}, "sites": [["Cu", "4i", 0.0456, 0, 0.1521], ["Cu", "4i", 0.2852, 0, 0.575], ["Ti", "4i", 0.3537, 0, 0.9393], ["Te", "4i", 0.0859, 0, 0.8317], ["Te", "4i", 0.2481, 0, 0.2117], ["Te", "4i", 0.4158, 0, 0.6369]], "relaxed_in": "r²SCAN", "starting_structure": "a measured one from the Crystallography Open Database"}, "values": {"host_band_gap_eV": 0.4, "stable_charges": [1, -1], "transition_levels": [{"charges": "+1/-1", "above_valence_band_eV": 0.13, "below_conduction_band_eV": 0.27}], "formation_energy_with_fermi_level_at_valence_band_top_eV": {"+1": 1.58, "-1": 1.83}, "formation_energy_with_fermi_level_in_mid_gap_eV": 1.63, "growth_for_these_energies": {"favours_the_defect": "most", "chemical_potentials_from_elements_at_0_K_eV": {"H": -0.71}, "in_equilibrium_with": ["H₂ gas at 1000 K and 1 bar"]}}, "ground_state": {"method": "r²SCAN", "program": "our DFT code", "energy_above_hull_meV_per_atom": 0, "magnetic_order": "none"}, "notes_on_the_results": {"notes": ["Aligned by the mean electrostatic potential, HSE06's valence-band top lies 0.25 eV below r²SCAN's, and its conduction-band bottom 0.11 eV above r²SCAN's, whose gap is 0.04 eV with the supercell's settings. Since its bands meet or nearly do, r²SCAN's edges needn't be the same states as HSE06's, so whatever rests on them is rough. Spin–orbit coupling is left out, and may narrow that gap by up to a few tenths of an eV. Unless it is said below, a deep level stays put while those edges move, so its depth changes by that edge's shift.", "The level (+1/−1) takes more than one electron at once (negative U), and there the charge 0 lies 0.11 eV higher by a hydrogen-like estimate.", "At a charge of +1, it has 2 Cu at 1.61 Å. At a charge of −1, it has 1 Cu at 1.81 Å and 2 Ti at 1.84 Å.", "The remaining notes are on the crystal's structure and ground state.", "Spin–orbit coupling takes the ground state's density of states at the Fermi level from 0.03 to 0.06 per eV per atom."]}, "run_times": {"this_property": ["Our DFT code, r²SCAN single point (12 atoms, 36 k-points): 7 s on 4 vCPUs (Intel Xeon 6975P-C).", "Our DFT code, HSE06 single point with band energies, 4 runs (12 atoms, 64 k-points): from 3.5 min (bands at 11 k-points) to 7.4 min (bands at 9 k-points) on 16 vCPUs, summing to 22 min.", "Our DFT code, HSE06 single point (12 atoms, 64 k-points): 2.6 min on 16 vCPUs (AMD EPYC).", "Our DFT code, r²SCAN single point with band energies (12 atoms, 80 k-points, bands at 4 k-points): 19 s on 4 vCPUs (AMD EPYC).", "Our DFT code, r²SCAN DFPT permittivity and Born charges with their ground state (12 atoms, 36 k-points): 3.2 min on 16 vCPUs (AMD EPYC).", "Our DFT code, r²SCAN DFPT Γ-point phonons with their ground state (12 atoms, 36 k-points): 15 min on 16 vCPUs (AMD EPYC).", "pydefect, finite-size charge corrections, 13 runs: 2 to 4 s each on 4 vCPUs (AMD EPYC), summing to 33 s.", "Its runs, timed or not, include those on the perfect crystal, and any on an element, but not those behind its hull of competing phases."]}}